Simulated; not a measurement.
{"formula": "LaCuAgSn2", "space_group": "I-4m2", "property": "optical response and colour of a metal", "method": {"name": "r²SCAN", "program": "dft", "known_error": "In our tests on 21 metals, its reflectance near 633 nm missed the measured one by 4 percentage points in the median, but by 19 to 28 in copper, TiN and AuAl₂, and in an earlier test by 38 in VN."}, "notes": ["The spectrum is that of independent particles, without local fields or spin–orbit coupling. The free electrons' damping isn't calculated, but taken as 0.1 eV. The transitions between bands are smeared by 0.1 eV, and their lifetimes, which would smooth peaks and dips, are left out.", "A reflectance is a flat surface's at normal incidence, and the colour is that of its mirror reflection in daylight. They and ε are means over polarisations. The film is free-standing and has that mean ε, and the sunlight is AM1.5G. The sphere is far smaller than the wavelength, and a value for a range is a mean over photon energy.", "r²SCAN puts the filled d bands of Cu and Ag too high, so any transitions from them begin too low, in a true metal by some tenths of an eV. r²SCAN misplaces the f levels of La, so the transitions from or to them are unreliable.", "The lowest plasmon is taken as the first energy at which ε₁ rises through zero with an ε₂ under 2, or under 5 if that zero is sharp. The strongest peak of energy loss can lie far higher. Over 8 eV ε₁ often grazes zero, so the plasmon can be many eV wide, and another zero could have counted. Its energy hasn't been tested against measurement."], "structure": {"cell": {"a": 4.523, "c": 11.385}, "sites": [["La", "2a", 0, 0, 0], ["Cu", "2c", 0, 0.5, 0.25], ["Ag", "2d", 0, 0.5, 0.75], ["Sn", "4e", 0, 0, 0.377]], "relaxed_in": "r²SCAN", "starting_structure": "a calculated one from the Alexandria database"}, "values": {"unscreened_plasma_energy_of_free_electrons_eV": 4.3, "least_unscreened_plasma_energy_over_polarisations_eV": 4.19, "polarisation_of_plasmon_and_onset": "none, as they are those of the mean ε", "lowest_plasmon_eV": 12.7, "interband_onset_eV": null, "reflectance_percent": {"450 nm": 51, "550 nm": 51, "633 nm": 51, "650 nm": 50}, "permittivity_at_633_nm": {"ε1": 3.9, "ε2": 18}, "interband_ε2": {"0.5 eV": 19, "0.75 eV": 31, "1 eV": 36, "1.25 eV": 24, "1.5 eV": 18, "2 eV": 18, "3 eV": 13, "5 eV": 8.2}, "colour_CIELAB": {"L*": 77, "a*": 0, "b*": 0, "C*": 0}, "sunlight_absorbed_by_an_opaque_piece_percent": 45, "daylight_through_a_10_nm_film_percent": 25, "width_of_hyperbolic_range_eV": 0.0, "absorption_of_a_small_sphere_in_water_um2_per_um3": {"400 to 700 nm": 16, "700 to 1350 nm": 6.5}, "mean_interband_ε2_from_800_to_2500_nm": 27}, "ground_state": {"method": "r²SCAN", "program": "dft", "energy_above_hull_meV_per_atom": 39, "magnetic_order": "none"}, "notes_on_the_results": {"notes": ["The free electrons' plasma energy is 4.30 eV (4.4 across c and 4.2 along c). The mean ε₁ first rises through zero at 0.67 eV, but with an ε₂ of 30 that is too damped to count as a plasmon. The lowest zero that is sharp, or has little loss, is the plasmon at 12.70 eV.", "Up to 8 eV, the mean ε₂ of the transitions between bands has local peaks of 38 at 0.9 eV and 12 at 4.1 eV. It is already over 1 at 0.3 eV, the lowest energy that is looked at, so no onset is given. A clear window, in which it stays under 1 just above the plasmon, is looked for only where the plasmon lies under 5 eV.", "At 633 nm, by axis, ε is 8.2 + 18i across c and −4.8 + 19i along c. Depending on the polarisation, it reflects 47% across c and 58% along c, a contrast of 11 points.", "The absorption of a small sphere of it in water has no strong, clear peak between 0.5 and 5 eV, but rises to 64 μm² per μm³ by 5 eV. The sphere's plasmon needs ε₁ near −3.5 and a small ε₂.", "From 1.39 eV to 2.71 eV, ε₁ is negative for one polarisation and positive for another, and that is the widest of several such stretches. But to count as hyperbolic it has to be larger in size than ε₂ in both, and no such range is 0.05 eV wide. Within that stretch it comes nearest at 1.64 eV, where ε is 4.2 + 14i across c and −6.7 + 22i along c."]}, "run_times": {"this_property": ["r²SCAN single point with independent-particle optics (5 atoms, 512 k-points, 85 bands, k·p interpolation between the k-points): 71 s on 4 vCPUs (AMD EPYC)."]}}